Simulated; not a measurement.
{"formula": "Sb7O5F11", "space_group": "C2", "property": "refractive index and optical absorption", "method": {"name": "r²SCAN by independent particles, moved to HSE06's gap, without excitons, local fields, phonons or spin–orbit coupling", "program": "dft", "known_error": "In our tests on 54 crystals with direct gaps over 1.2 eV, it missed the refractive index measured below the gap by 3% on average, while Abbe numbers were about a quarter too high, and absorption near the edge was often only half the measured."}, "notes": ["If p, d or f levels of Sb form a band edge, spin–orbit coupling mixes them, which can brighten a weak or forbidden transition, though not one that parity forbids, and can shrink the spread between polarisations.", "Coordinates of k are in the reciprocal axes of the conventional cell.", "The remaining notes are on the crystal's structure and ground state.", "The gap in r²SCAN is typically 20 to 30% too narrow, by our tests."], "caution": "The crystal's structure or ground state is in some doubt; see the notes after the results.", "structure": {"cell": {"a": 14.821, "b": 5.618, "c": 9.091, "beta": 103.9}, "sites": [["Sb", "2a", 0, 0, 0], ["Sb", "4c", 0.0687, 0.3197, 0.7304], ["Sb", "4c", 0.1062, 0.8945, 0.4253], ["Sb", "4c", 0.2072, 0.3289, 0.1603], ["O", "2b", 0, 0.0256, 0.5], ["O", "4c", 0.0376, 0.1176, 0.2405], ["O", "4c", 0.0996, 0.2308, 0.9764], ["F", "2b", 0, 0.491, 0.5], ["F", "4c", -0.0031, 0.5924, 0.2108], ["F", "4c", 0.1533, 0.8226, 0.676], ["F", "4c", 0.1774, 0.1854, 0.4912], ["F", "4c", 0.2116, 0.7259, 0.9669], ["F", "4c", 0.2096, -0.0027, 0.2244]], "relaxed_in": "r²SCAN", "starting_structure": "a guess, made by putting other elements into another crystal's structure, and relaxing or resizing it with learned potentials"}, "values": {"refractive_index_at_long_wavelengths": 1.86, "electronic_permittivity": 3.46, "refractive_index_at_589_nm": 1.9, "refractive_index_at_589_nm_by_polarisation": {"along b": 1.84, "at 12° from a": 1.88, "at 26° from c": 1.99}, "birefringence_at_long_wavelengths": 0.13, "birefringence_at_589_nm": 0.147, "abbe_number": 29, "onset_of_direct_absorption_at_1_per_μm_eV": 5.18, "onset_above_band_gap_eV": 0.12, "onset_of_direct_absorption_at_10_per_μm_eV": 5.37, "direct_absorption_at_589_nm_per_μm": 0, "efficiency_of_an_ideal_solar_cell_0.5_μm_thick_by_direct_absorption_percent": 0.0}, "ground_state": {"method": "r²SCAN", "program": "dft", "energy_above_hull_meV_per_atom": 24, "magnetic_order": "none"}, "notes_on_the_results": {"notes": ["Every transition is moved up by 0.74 eV, which makes the least direct gap 5.06 eV, as in HSE06. That is also its band gap.", "The transition across r²SCAN's least direct gap, at the zone-boundary point k = (1, 0, −0.5), is weak: its Kane energy 2|p|²/m is 0.11 eV, as a mean over polarisations. The first transition at that point whose mean Kane energy is 1 eV or more lies 0.46 eV higher.", "Some polarisation reaches 1 per μm at 5.09 eV, and at 5.24 eV all of them do, a spread of 0.16 eV. The first polarisation lies nearly perpendicular to the ab plane and the last at 14° from a, 79° apart.", "Up to 12 eV, the mean ε₂, smoothed by 0.1 eV, has a peak of 5.4 at 6.5 eV.", "The onsets share the error of HSE06's gap. In our tests on crystals other than halides to which it gave 4 to 6 eV, HSE06 missed 14 measured band gaps by 0.4 eV on average, nearly always too narrow, and 28 edges of absorption by as much, either way.", "The remaining notes are on the crystal's structure and ground state.", "The crystal's relaxation moved far from the starting structure."]}, "run_times": {"this_property": ["HSE06 single point with band energies (23 atoms, 16 k-points, bands at 4 k-points): 33 s on 16 vCPUs (AMD EPYC).", "r²SCAN single point with independent-particle optics (23 atoms, 50 k-points, 182 bands, k·p interpolation between the k-points): 2.1 min on 4 vCPUs (AMD EPYC).", "r²SCAN single point with independent-particle optics (23 atoms, 50 k-points, 1 k-point for the optics, 43 empty bands): 65 s on 4 vCPUs (AMD EPYC).", "Together these used 21 vCPU-minutes."]}}